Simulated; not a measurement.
{"formula": "Cs2OsO2Br4", "space_group": "I4/mmm", "property": "Mössbauer parameters", "of": {"nucleus": "189Os"}, "method": {"name": "r²SCAN+rVV10", "program": "dft", "known_error": "These runs use's own PAW data, which differ from the ground state's."}, "notes": ["The parameters are for atoms at rest. Velocities are for the γ ray of 36.2 keV. The coupling is eQVzz, for the ground level's tabulated quadrupole moment Q of +860 mb (Stone, IAEA, INDC(NDS)-0833, 2021).", "The isomer shift is against a source of ¹⁸⁹Ir, from the density at the nucleus by a straight line that is fitted to the measured shifts of 5 sites. So few sites, none of them in an alloy, make the known error itself unsure, and three of them are complex ions, which we calculated in salts of our own choice. We haven't compared this nucleus's calculated couplings with measured ones.", "Spin–orbit coupling is left out, which can move the gradients at and beside Os. In our tests it moved some heavy elements' by next to nothing, and Bi's in Bi₂Se₃ by over half.", "The remaining notes are on the crystal's structure and ground state.", "The gap in r²SCAN+rVV10 is typically 20 to 30% too narrow, by our tests."], "values": {"sites": {"Os": {"isomer_shift_mm_per_s": -0.49, "quadrupole_coupling_mm_per_s": -51.84, "Vzz_1e21_V_per_m2": -72.8, "asymmetry": 0, "Vzz_axis": "along c (towards a neighbouring O)"}}}, "structure": {"cell": {"a": 7.44, "c": 10.169}, "sites": [["Cs", "4d", 0, 0.5, 0.25], ["Os", "2a", 0, 0, 0], ["O", "4e", 0, 0, 0.1705], ["Br", "8h", 0.2433, 0.2433, 0]], "relaxed_in": "r²SCAN+rVV10", "starting_structure": "a calculated one, made by putting other elements into a structure from the Materials Project or the Crystallography Open Database and relaxing it with the learned potential PET-OMat"}, "ground_state": {"method": "r²SCAN+rVV10", "program": "dft", "energy_above_hull_meV_per_atom": 33, "magnetic_order": "none"}, "notes_on_the_results": {"notes": ["By Löwdin's projections in the DFT code, Os's d orbitals hold 6.04 electrons, and dxy + dx²−y² − (dxz + dyz)/2 − dz² is +1.07, with z along the axis of Vzz. These counts move charge from anions to cations, so they compare only between sites with like neighbours, and to about 0.03 electron. A positive imbalance makes Vzz more positive, but uneven p orbitals, which aren't counted, often outweigh it."]}, "run_times": {"this_property": ["r²SCAN+rVV10 single point with electric field gradients (9 atoms, 5×5×5 k-mesh): 12 s on 4 vCPUs (Intel Xeon).", "r²SCAN+rVV10 single point (9 atoms, 5×5×5 k-mesh): 22 s on 4 vCPUs (Intel Xeon).", "Together these used 2.3 vCPU-minutes."]}}